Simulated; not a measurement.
{"formula": "Zr3Co8Pt", "space_group": "R3m", "property": "Bader charges", "method": {"name": "r²SCAN, with Bader's analysis of the density", "program": "our DFT code", "known_error": "In our tests on over 100 crystals, our DFT code's and VASP's mean charges of an element differed by 0.01 e in the median, and by about 0.3 e at most, in perchlorates, where our DFT code's match a calculation with all the electrons."}, "notes": ["Sites are numbered by element in the order of the structure's list, and are given only where an element's atoms differ by 0.05 e or more.", "A Bader charge is not an oxidation state: in a salt it's usually smaller, and in an alloy it also counts how the atoms share the space.", "Our own script averages the atoms' charges, and gives any maximum of the density on a bond between two like atoms of a non-metal or metalloid to those atoms.", "Electrons between the atoms, as in an electride, count as an atom's unless the density has a maximum there.", "The values leave out spin–orbit coupling.", "The remaining notes are on the crystal's structure and ground state.", "r²SCAN puts the magnetic metals Cr, Fe and Co too low in energy beside many of their compounds, so one that has been made can seem unstable, most of all where that element is among its competing phases.", "r²SCAN can give a metal moments that are too large, or that the real one lacks, and can choose the wrong order."], "structure": {"cell": {"a": 4.87, "c": 23.78}, "sites": [["Zr", "3a", 0, 0, 0], ["Zr", "3a", 0, 0, 0.1301], ["Zr", "3a", 0, 0, 0.5155], ["Co", "3a", 0, 0, 0.3208], ["Co", "3a", 0, 0, 0.8186], ["Co", "9b", 0.1666, 0.8334, 0.4021], ["Co", "9b", 0.1707, 0.8293, 0.9025], ["Pt", "3a", 0, 0, 0.6347]], "relaxed_in": "r²SCAN", "starting_structure": "a calculated one from the Alexandria database"}, "values": {"mean_charges_e": {"Zr": 1.53, "Co": -0.43, "Pt": -1.17}, "charges_of_unlike_sites_e": {"Zr1": 1.65, "Zr2": 1.46, "Zr3": 1.5, "Co1": -0.17, "Co2": -0.63, "Co3": -0.48, "Co4": -0.4}, "mean_basin_volumes_Å3": {"Zr": 13.2, "Co": 12.9, "Pt": 20.1}}, "ground_state": {"method": "r²SCAN", "program": "our DFT code", "energy_above_hull_meV_per_atom": 68, "magnetic_order": "ferromagnetic"}, "run_times": {"this_property": ["Our DFT code, r²SCAN single point with Bader charges (12 atoms, 784 k-points, spin-polarised): 2.6 min on 16 vCPUs (Intel Xeon)."]}}